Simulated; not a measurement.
{"material": "amorphous SiO₂/largely crystalline HfO₂ with an oxide layer of 75% P and 25% Ga", "family": "dipole layers between amorphous silica and largely crystalline hafnia", "design": {"dopant": "P", "codopant": "Ga", "share": 25}, "added_cations_1e14_per_cm2": {"Ga": 1.81, "P": 5.44}, "method": "Learned potentials made this structure. NEP89 quenched the two films, and PET-MAD relaxed them, and then, with every mass set to 25 u, melted the middle of the stack at 5000 K, held it at 3200 K for 4.5 ps, cooled it to 1400 K in 9 ps and then to 100 K, and relaxed it. r²SCAN at 500 eV (PAW, Γ point, dipole correction) then relaxed it for up to 12 steps, towards 0.12 eV/Å. Atoms tagged 0 stayed where the potentials put them, and those tagged 2 moved as one body. The undoped stacks' and crystalline oxides' values were calculated beforehand in the DFT code, with the same PAW files. A threshold shift is the vacuum step of a blank, which is the same stack with a layer of HfO₂, less this stack's. In trials with P alone, no chain of bonds joined the silica to the hafnia in 3 of 16 cells. The shift of such a cell is that of two separate faces with the oxide between them, and not of a bonded gate stack.", "check_against_measurements": "This method missed its check: for six elements, differences between mean shifts were 0.32 V off, where 0.25 was allowed and predicting no change gives 0.44. That supports a large change's direction, and not its size. The other quantities are unchecked. No measured shift was compared for Ga. No measured shift was compared for P.", "limits": "There is no silicon channel, gate metal or fixed charge, and the layer was put at the interface by hand. The potentials have no explicit long-range electrostatics. PET-MAD's energies favour large dipoles more than r²SCAN's do, so it probably exaggerates differences between layers. The slab's free faces can set its gap. The melt's height is fixed by an assumed volume for each oxide, which the added thickness mostly repeats.", "note": "This is one small glass. Its step scatters from glass to glass by 0.6 to 1.2 V, depending on the layer, so only the mean of many is a prediction. A state's shares are as the DFT code divides it among the atoms, and another division would give other shares.", "zero_of_the_shifts": "The blank only adds HfO₂ to HfO₂, which should shift nothing, yet its vacuum step lies 0.26 ± 0.05 V from that of the stack with no layer, for an unknown cause. So the zero of these shifts is unsure by about that much, and those from the blank were mostly more negative than the measured ones.", "threshold_shift_of_all_cells_V": {"mean": -0.287, "standard_error": 0.1, "cells": 124, "mean_from_the_stack_with_no_layer": -0.021}, "r2SCAN": {"vacuum_step_hafnia_less_silica_eV": -1.744, "slab_gap_eV": 3.845, "highest_filled_state_shares": {"O": 0.94, "Si": 0.0, "Hf": 0.01, "Ga": 0.0, "P": 0.05}, "lowest_empty_state_shares": {"O": 0.39, "Si": 0.0, "Hf": 0.61, "Ga": 0.0, "P": 0.0}, "threshold_shift_V": 0.405, "largest_force_left_eV_per_angstrom": 0.058, "dopants": {"Ga": {"effective_coordination_number": 3.44, "oxygen_bond_angstrom": 1.787, "share_of_its_oxygens_on_Si": 0.33, "share_of_its_oxygens_on_Hf": 0.0}, "P": {"effective_coordination_number": 3.89, "oxygen_bond_angstrom": 1.533, "share_of_its_oxygens_on_Si": 0.14, "share_of_its_oxygens_on_Hf": 0.59}}, "Si_O_Si_bridges": 45, "oxygens_on_one_Si": 6, "O_O_bonds": 0}, "structure_from_the_learned_potentials": {"cell_angstrom": [10.5, 10.5, 30.0], "elements": "O Si O O O O Si O O O Si O O O Si O O Si O Si O Si O O O Si O Si Si O Si Si O O O O Si O O O O O Si O O O O O Si Si Si Si O O O O O O O O Si O O Si Si Si O O Si O Si O Hf O O O Hf Hf Hf O O O Hf Hf O O O Hf Hf O O Hf O O O O Hf O O Hf Hf Hf O O O O O O Hf O Hf O O O O O Hf O Hf Hf O Hf O Hf O O O O O O Hf O Hf O O O O O Hf Hf O O O O O O O Ga P O O P Ga O O O O P O O O O O O P O P O O P", "tags": "10101111011001011011101010001011110111000010000100101010010000010110110022222221112212211212111112211222112221112121212121212121221122121211121111111111111111111111111111", "positions_angstrom": [[5.62, 1.744, 12.532], [9.276, 6.598, 8.787], [2.341, 0.069, 11.07], [2.996, 5.014, 5.07], [6.759, 2.966, 10.724], [9.922, 10.248, 12.038], [8.724, 3.525, 13.225], [10.258, 9.056, 14.879], [1.563, 6.036, 6.801], [8.737, 6.249, 10.218], [0.797, 0.55, 11.535], [9.256, 2.443, 7.354], [2.486, 1.594, 8.794], [7.19, 10.31, 13.247], [8.118, 1.306, 7.243], [7.619, 0.471, 10.923], [4.256, 6.93, 11.88], [5.619, 5.34, 8.341], [1.074, 1.607, 12.736], [3.861, 10.417, 10.417], [7.13, 3.664, 13.434], [3.418, 9.474, 7.324], [3.367, 2.58, 13.303], [8.483, 7.932, 8.268], [4.645, 0.372, 14.313], [4.455, 5.193, 5.772], [5.246, 6.572, 5.41], [1.819, 4.564, 6.137], [5.598, 0.205, 12.997], [4.248, 5.209, 7.43], [3.841, 1.776, 14.635], [1.37, 2.488, 9.609], [1.329, 4.25, 13.184], [9.087, 4.701, 12.179], [0.328, 7.123, 8.733], [6.851, 6.247, 11.953], [8.433, 0.461, 12.311], [2.108, 3.181, 10.911], [0.644, 3.569, 8.641], [4.739, 2.2, 7.487], [10.146, 8.079, 6.359], [4.772, 8.794, 6.748], [8.466, 6.188, 11.799], [6.522, 4.073, 7.821], [7.016, 1.912, 6.209], [3.622, 9.763, 8.926], [6.17, 6.789, 7.868], [5.064, 0.984, 10.085], [5.922, 2.996, 6.73], [5.887, 7.631, 6.495], [6.643, 1.454, 10.085], [8.675, 8.676, 6.843], [1.656, 8.395, 12.717], [8.685, 10.321, 6.891], [0.31, 1.403, 10.215], [0.257, 4.085, 6.034], [2.465, 3.141, 6.658], [9.158, 7.394, 12.564], [2.119, 8.528, 7.177], [7.323, 1.287, 8.658], [10.026, 3.853, 7.487], [3.101, 0.407, 6.591], [5.366, 3.873, 5.47], [5.352, 5.846, 11.486], [0.922, 7.451, 7.24], [6.116, 3.237, 12.227], [5.008, 4.393, 12.16], [9.201, 5.213, 7.888], [2.008, 2.913, 12.522], [5.332, 5.485, 9.895], [3.167, 1.871, 7.339], [7.318, 8.254, 6.005], [9.671, 2.39, 23.401], [8.316, 9.393, 24.861], [3.066, 5.889, 24.871], [8.316, 5.889, 24.863], [9.684, 5.888, 23.394], [7.014, 4.137, 24.5], [9.684, 9.39, 23.392], [9.527, 5.901, 21.34], [4.328, 2.222, 21.234], [4.124, 7.634, 19.26], [1.769, 7.639, 24.501], [7.021, 7.64, 24.492], [2.176, 5.666, 19.677], [8.258, 0.653, 22.911], [5.866, 2.391, 24.929], [1.786, 1.708, 17.37], [8.199, 7.469, 20.879], [3.008, 4.132, 22.92], [4.885, 2.79, 15.445], [1.761, 0.641, 24.508], [0.34, 6.19, 14.408], [4.029, 9.32, 21.309], [7.017, 5.644, 20.829], [8.862, 5.071, 18.857], [5.387, 9.264, 18.869], [0.614, 2.39, 24.93], [5.537, 4.137, 23.116], [5.393, 2.122, 19.456], [2.936, 4.028, 20.762], [4.432, 5.89, 23.398], [0.288, 4.137, 23.118], [5.876, 5.895, 24.921], [9.41, 0.62, 19.178], [9.464, 2.473, 21.3], [3.02, 7.642, 22.917], [5.536, 0.644, 23.116], [4.419, 2.391, 23.408], [1.889, 2.384, 20.717], [2.76, 0.559, 20.702], [4.117, 5.984, 21.351], [5.877, 9.388, 24.922], [6.462, 8.013, 20.13], [5.546, 7.641, 23.104], [1.398, 4.368, 15.703], [7.014, 0.642, 24.5], [4.179, 0.409, 19.304], [4.431, 9.391, 23.4], [0.024, 9.558, 19.273], [3.057, 2.392, 24.889], [2.91, 7.671, 20.826], [8.258, 4.13, 22.912], [8.504, 4.199, 20.751], [0.624, 5.893, 24.925], [9.155, 9.365, 21.107], [3.065, 9.392, 24.872], [7.141, 2.718, 20.33], [0.288, 0.644, 23.117], [3.006, 0.653, 22.922], [5.432, 6.031, 19.684], [6.858, 8.685, 17.538], [1.763, 4.137, 24.507], [8.308, 2.391, 24.88], [3.975, 4.608, 16.947], [0.298, 7.64, 23.108], [6.598, 0.334, 19.626], [8.271, 7.642, 22.907], [8.24, 0.898, 20.688], [2.063, 5.274, 17.593], [6.046, 3.156, 17.651], [0.624, 9.387, 24.924], [9.407, 7.529, 19.17], [4.227, 9.121, 17.037], [1.491, 9.121, 20.651], [0.222, 6.117, 17.547], [2.714, 7.108, 16.756], [0.133, 7.824, 13.49], [0.585, 4.71, 14.491], [9.739, 3.862, 14.5], [1.459, 3.457, 18.123], [6.885, 7.286, 16.858], [3.381, 8.054, 12.95], [8.448, 6.772, 16.987], [4.626, 9.791, 11.91], [2.593, 1.552, 15.566], [2.056, 9.373, 15.849], [0.498, 9.608, 16.077], [6.188, 6.31, 17.858], [3.856, 8.101, 14.729], [1.594, 0.365, 18.862], [8.867, 1.958, 12.809], [6.512, 7.197, 15.456], [0.309, 0.598, 16.327], [3.285, 8.364, 16.125], [0.142, 8.869, 17.369], [9.372, 6.318, 18.147], [4.605, 4.146, 19.617], [3.861, 2.231, 17.722], [4.715, 3.277, 16.92]]}, "structure_after_r2SCAN": {"cell_angstrom": [10.5, 10.5, 30.0], "elements": "O Si O O O O Si O O O Si O O O Si O O Si O Si O Si O O O Si O Si Si O Si Si O O O O Si O O O O O Si O O O O O Si Si Si Si O O O O O O O O Si O O Si Si Si O O Si O Si O Hf O O O Hf Hf Hf O O O Hf Hf O O O Hf Hf O O Hf O O O O Hf O O Hf Hf Hf O O O O O O Hf O Hf O O O O O Hf O Hf Hf O Hf O Hf O O O O O O Hf O Hf O O O O O Hf Hf O O O O O O O Ga P O O P Ga O O O O P O O O O O O P O P O O P", "tags": "10101111011001011011101010001011110111000010000100101010010000010110110022222221112212211212111112211222112221112121212121212121221122121211121111111111111111111111111111", "positions_angstrom": [[5.643, 1.451, 12.679], [9.276, 6.598, 8.787], [2.308, -0.078, 11.066], [2.996, 5.014, 5.07], [6.773, 2.768, 10.829], [9.886, 9.994, 11.815], [8.687, 3.175, 13.122], [10.053, 8.41, 14.916], [1.563, 6.036, 6.801], [8.75, 6.179, 10.212], [0.729, 0.387, 11.402], [9.256, 2.443, 7.354], [2.486, 1.594, 8.794], [7.192, 9.905, 13.098], [8.118, 1.306, 7.243], [7.489, 0.216, 10.812], [4.278, 6.607, 12.008], [5.619, 5.34, 8.341], [0.918, 1.396, 12.664], [3.862, 10.354, 10.406], [7.129, 3.422, 13.462], [3.418, 9.474, 7.324], [3.258, 2.063, 13.394], [8.483, 7.932, 8.268], [4.565, -0.25, 14.119], [4.455, 5.193, 5.772], [5.246, 6.572, 5.41], [1.819, 4.564, 6.137], [5.606, -0.158, 12.853], [4.248, 5.209, 7.43], [3.714, 1.069, 14.616], [1.346, 2.44, 9.598], [1.406, 3.954, 13.247], [9.077, 4.315, 12.03], [0.328, 7.123, 8.733], [6.828, 5.81, 11.906], [8.375, 0.13, 12.155], [2.099, 3.002, 10.962], [0.644, 3.569, 8.641], [4.739, 2.2, 7.487], [10.146, 8.079, 6.359], [4.772, 8.794, 6.748], [8.429, 5.813, 11.742], [6.522, 4.073, 7.821], [7.016, 1.912, 6.209], [3.622, 9.763, 8.926], [6.17, 6.789, 7.868], [4.969, 1.045, 10.068], [5.922, 2.996, 6.73], [5.887, 7.631, 6.495], [6.582, 1.336, 10.062], [8.675, 8.676, 6.843], [1.544, 7.718, 12.784], [8.685, 10.321, 6.891], [0.283, 1.311, 10.117], [0.257, 4.085, 6.034], [2.465, 3.141, 6.658], [9.032, 6.932, 12.686], [2.119, 8.528, 7.177], [7.323, 1.287, 8.658], [10.026, 3.853, 7.487], [3.101, 0.407, 6.591], [5.366, 3.873, 5.47], [5.305, 5.499, 11.503], [0.922, 7.451, 7.24], [6.078, 2.944, 12.311], [4.913, 4.05, 12.166], [9.201, 5.213, 7.888], [1.996, 2.591, 12.545], [5.255, 5.345, 9.888], [3.167, 1.871, 7.339], [7.318, 8.254, 6.005], [9.432, 1.189, 23.486], [8.077, 8.193, 24.946], [2.826, 4.689, 24.956], [8.076, 4.688, 24.947], [9.444, 4.688, 23.479], [6.775, 2.936, 24.585], [9.444, 8.19, 23.477], [9.316, 4.712, 21.427], [4.106, 1.054, 21.333], [3.911, 6.412, 19.339], [1.53, 6.438, 24.586], [6.782, 6.439, 24.577], [1.944, 4.53, 19.812], [8.018, -0.547, 22.996], [5.627, 1.191, 25.014], [1.799, 0.587, 17.449], [7.991, 6.282, 20.97], [2.768, 2.931, 23.005], [4.792, 1.959, 15.538], [1.522, -0.559, 24.593], [0.341, 5.696, 14.634], [3.842, 8.126, 21.336], [6.816, 4.443, 20.93], [8.649, 3.937, 18.936], [5.127, 8.107, 19.079], [0.374, 1.189, 25.015], [5.297, 2.936, 23.201], [5.181, 0.985, 19.552], [2.716, 2.862, 20.868], [4.192, 4.689, 23.483], [0.048, 2.936, 23.203], [5.636, 4.694, 25.006], [9.132, -0.554, 19.269], [9.241, 1.282, 21.393], [2.781, 6.441, 23.001], [5.296, -0.557, 23.201], [4.18, 1.19, 23.492], [1.675, 1.221, 20.774], [2.518, -0.618, 20.776], [3.899, 4.796, 21.448], [5.638, 8.188, 25.007], [6.228, 6.81, 20.29], [5.307, 6.441, 23.189], [1.332, 3.672, 15.721], [6.775, -0.558, 24.584], [3.914, -0.686, 19.371], [4.192, 8.191, 23.485], [-0.204, 8.431, 19.347], [2.818, 1.192, 24.974], [2.669, 6.455, 20.897], [8.019, 2.93, 22.997], [8.297, 3.012, 20.823], [0.385, 4.692, 25.01], [8.944, 8.185, 21.212], [2.826, 8.192, 24.957], [6.936, 1.543, 20.413], [0.048, -0.557, 23.202], [2.767, -0.547, 23.006], [5.236, 4.841, 19.785], [6.578, 7.502, 17.718], [1.524, 2.936, 24.592], [8.069, 1.191, 24.965], [3.842, 3.59, 17.176], [0.059, 6.44, 23.192], [6.332, -0.834, 19.788], [8.032, 6.441, 22.992], [8.003, -0.284, 20.798], [1.902, 4.225, 17.687], [5.953, 2.166, 17.798], [0.384, 8.186, 25.008], [9.19, 6.396, 19.254], [3.963, 8.131, 17.247], [1.282, 7.934, 20.713], [0.024, 5.0, 17.666], [2.437, 6.14, 16.963], [0.02, 7.219, 13.582], [0.572, 4.212, 14.549], [9.725, 3.422, 14.387], [1.399, 2.343, 18.091], [6.66, 6.131, 16.996], [3.143, 7.184, 13.207], [8.245, 5.661, 17.067], [4.754, 9.628, 11.621], [2.5, 0.679, 15.556], [1.825, 8.435, 16.038], [0.258, 8.742, 16.199], [6.051, 5.106, 17.997], [3.608, 7.112, 14.954], [1.351, -0.764, 18.956], [8.753, 1.616, 12.706], [6.238, 6.052, 15.608], [0.173, -0.278, 16.511], [3.018, 7.386, 16.338], [-0.201, 7.898, 17.384], [9.158, 5.187, 18.23], [4.378, 2.969, 19.743], [3.839, 1.137, 17.751], [4.644, 2.297, 17.045]]}, "run_times": ["melt and quench of 2 cells with the learned potential PET-MAD, 64 runs (170 atoms): 2,056 to 5,456 s each on 4 vCPUs (AMD EPYC, Intel Xeon).", "r²SCAN relaxation, 127 runs (170 atoms): 117 to 1,226 s each on 16 vCPUs (AMD EPYC, Intel Xeon).", "HSE06 single point, 4 runs (170 atoms): 515 to 1,251 s each on 16 vCPUs (AMD EPYC, Intel Xeon)."]}